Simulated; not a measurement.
{"formula": "Gd6Al2GeS14", "space_group": "P3", "property": "relaxed structure and formation energy", "method": {"name": "r²SCAN", "program": "dft", "known_error": "On compounds other than oxides and halides in our tests, it missed measured formation enthalpies by 0.06 eV per atom and volumes by 1.6% on average. Its competing phases and elements may have used any of our builds. Put on one zero, their energies agreed within 0.13 meV per atom in nine of ten, but about one magnetic run in fifty ended in another state."}, "notes": ["A learned potential took the relaxation's first steps, and DFT finished it. No distortion of lower symmetry was looked for, except any that an order of spins or orbitals brings, so the crystal may be unstable against one.", "The hull is built from a list of measured and predicted phases of these elements, in the same method. Most of those were relaxed by a learned potential and then loosely by DFT, which in a few left the potential's cell as it was.", "A label such as Gd1 counts that element's sites, in the structure's order.", "Our list of phases has no other structure of this formula, so none was compared.", "The gap in r²SCAN is typically 20 to 30% too narrow, by our tests.", "r²SCAN can choose the wrong magnetic order, or give one to a crystal that really has none."], "caution": "Some of these results are doubtful; see the notes after them.", "values": {"formation_energy_eV_per_atom": -1.882, "energy_above_hull_meV_per_atom": 0, "cohesive_energy_eV_per_atom": 5.21, "band_gap_eV": 2.38, "gap_is_direct": false, "least_direct_gap_eV": 2.51, "density_g_per_cm3": 5.09, "volume_Å3_per_atom": 21.55, "magnetic_order": "ferrimagnetic", "kind_of_order_is_decided_in_this_method": false, "net_moment_μB_per_formula_unit": 0.0, "dimensions_of_bonding": 3, "is_polar": true, "nearest_neighbours_Å": {"Ge–S": 2.19, "Al–S": 2.21, "Gd–S": 2.75}, "neighbours": {"Gd1": "8 S at 2.76 to 3.32 Å", "Gd2": "8 S (7 at 2.75 to 2.94 and 1 at 3.61 Å) and 1 Al at 3.33 Å [1 more S at 4.09 Å]", "Al1": "4 S (1 at 2.21 and 3 at 2.25 Å) [AlS₄ tetrahedron, angles 105 to 114°]", "Al2": "6 S (3 at 2.44 and 3 at 2.47 Å) [AlS₆ octahedron]", "Ge": "4 S (1 at 2.19 and 3 at 2.22 Å) [GeS₄ tetrahedron, angles 104 to 114°]", "S1 and S5": "1 Al at 2.21 to 2.25 Å and 3 Gd at 2.78 to 2.94 Å", "S2 and S6": "1 Ge at 2.19 to 2.22 Å and 3 Gd at 2.83 to 3.04 Å", "S3": "1 Al at 2.44 Å and 4 Gd (3 at 2.75 to 2.82 and 1 at 3.61 Å)", "S4": "1 Al at 2.47 Å and 4 Gd at 2.75 to 3.32 Å"}, "shortest_distances_of_other_pairs_Å": {"Gd–Ge": 3.64}, "lowest_mixture_of_other_formulas": [{"formula": "Gd3AlS6", "space_group": "Cmc2_1", "share_of_atoms": 0.87, "formation_energy_eV_per_atom": -2.103, "structure_is_by_analogy": true}, {"formula": "GeS2", "space_group": "P2_1/c", "share_of_atoms": 0.13, "formation_energy_eV_per_atom": -0.402, "structure_is_from": "the Materials Project"}], "energy_above_that_mixture_meV_per_atom": -1}, "structure": {"cell": {"a": 9.817, "c": 5.939}, "sites": [["Gd", "3d", 0.1103, 0.2983, 0], ["Gd", "3d", 0.4693, 0.4378, 0.5129], ["Al", "1a", 0, 0, 0.5861], ["Al", "1b", "1/3", "2/3", 0.7031], ["Ge", "1c", "2/3", "1/3", 0.0854], ["S", "1a", 0, 0, 0.2139], ["S", "1c", "2/3", "1/3", 0.7169], ["S", "3d", 0.0981, 0.5707, 0.9349], ["S", "3d", 0.185, 0.4265, 0.473], ["S", "3d", 0.2395, 0.1463, 0.7399], ["S", "3d", 0.4318, 0.1848, 0.2399]], "relaxed_in": "r²SCAN", "before_relaxation": {"source": "a guess, made by putting other elements into another crystal's structure, and relaxing or resizing it with learned potentials", "space_group": "P3", "cell": {"a": 9.806, "c": 6.002}, "sites": [["Gd", "3d", 0.112, 0.298, 0], ["Gd", "3d", 0.4711, 0.438, 0.5122], ["Al", "1a", 0, 0, 0.5848], ["Al", "1b", "1/3", "2/3", 0.6936], ["Ge", "1c", "2/3", "1/3", 0.0836], ["S", "1a", 0, 0, 0.2154], ["S", "1c", "2/3", "1/3", 0.7173], ["S", "3d", 0.0988, 0.5697, 0.9253], ["S", "3d", 0.1862, 0.4265, 0.4655], ["S", "3d", 0.2395, 0.1452, 0.7382], ["S", "3d", 0.4316, 0.1847, 0.2367]]}}, "notes_on_the_results": {"notes": ["Through its 8 S, Gd1 shares faces with 2 Gd and 1 Al, edges with 4 Gd and 1 Al, and corners with 6 Gd, 2 Al and 1 Ge. Through its 8 S, Gd2 shares faces with 2 Gd and 1 Al, edges with 4 Gd and 1 Ge, and corners with 6 Gd, 2 Al and 1 Ge. Through its 4 S, Al1 shares edges with 3 Gd, and corners with 6 Gd. Through its 6 S, Al2 shares faces with 6 Gd, and corners with 6 Gd. Through its 4 S, Ge shares edges with 3 Gd, and corners with 6 Gd.", "The formation energy is relative to ferromagnetic hcp Gd, fcc Al, diamond Ge and orthorhombic S₈.", "The relaxed crystal is itself among the listed phases, one built by analogy with a form of Y₆Al₂SiS₁₄.", "The magnetic order is undecided, since the lowest states are too close to rank with confidence. Its opposed Gd moments are equal, as in an antiferromagnet, and it counts as ferrimagnetic only because no symmetry relates their sites.", "The band gap is indirect, from Γ to L. Both edges of the gap belong to the spin of the negative moments. The least direct gap within one spin lies at A."]}, "run_times": {"relaxation_and_ground_state": ["The learned potential PET-OMat, first guess at the structure, which DFT may not use (23 atoms): 12 s on 4 vCPUs (AMD EPYC).", "r²SCAN single point, 3 runs (23 atoms, 24 k-points, spin-polarised): from 31 s (light settings) to 41 s on 4 vCPUs (Intel Xeon), summing to 1.8 min.", "r²SCAN single point, 18 runs (spin-polarised): from 13 s (23 atoms, 24 k-points, light settings) to 1.9 min (23 atoms, 128 k-points) on 16 vCPUs, summing to 9.0 min.", "r²SCAN relaxation (23 atoms, 24 k-points, spin-polarised, 7 steps): 38 s on 16 vCPUs (Intel Xeon).", "r²SCAN single point with band energies, 2 runs (23 atoms, 128 k-points, spin-polarised): 2.4 min (bands at 76 k-points) and 2.7 min (bands at 47 k-points) on 16 vCPUs (Intel Xeon).", "Together these used 4.0 vCPU-hours."]}}